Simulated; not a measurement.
{"formula": "NaIn5S8", "space_group": "F-43m", "property": "Bader charges", "method": {"name": "r²SCAN, with Bader's analysis of the density", "program": "our DFT code", "known_error": "In our tests on over 100 crystals, our DFT code's and VASP's mean charges of an element differed by 0.01 e in the median, and by about 0.3 e at most, in perchlorates, where our DFT code's match a calculation with all the electrons."}, "notes": ["Sites are numbered by element in the order of the structure's list, and are given only where an element's atoms differ by 0.05 e or more.", "A Bader charge is not an oxidation state: in a salt it's usually smaller, and in an alloy it also counts how the atoms share the space.", "Our own script averages the atoms' charges, and gives any maximum of the density on a bond between two like atoms of a non-metal or metalloid to those atoms."], "caution": "The crystal's structure or ground state is in some doubt; see the notes after the results.", "structure": {"cell": {"a": 10.965}, "sites": [["Na", "4a", 0, 0, 0], ["In", "4c", 0.25, 0.25, 0.25], ["In", "16e", 0.6314, 0.6314, 0.6314], ["S", "16e", 0.384, 0.384, 0.384], ["S", "16e", 0.8652, 0.8652, 0.8652]], "relaxed_in": "r²SCAN", "starting_structure": "a calculated one from the Alexandria database"}, "values": {"mean_charges_e": {"Na": 0.84, "In": 1.44, "S": -1.01}, "charges_of_unlike_sites_e": {"In1": 1.37, "In2": 1.46, "S1": -0.97, "S2": -1.04}, "mean_basin_volumes_Å3": {"Na": 9.1, "In": 16.4, "S": 29.8}}, "ground_state": {"method": "r²SCAN", "program": "our DFT code", "energy_above_hull_meV_per_atom": 21, "magnetic_order": "none"}, "notes_on_the_results": {"notes": ["The remaining notes are on the crystal's structure and ground state.", "Learned potentials relaxed some other structures of this formula and put them higher, and DFT didn't calculate them, so one may still be lower.", "At its size, the gap in r²SCAN is typically 20 to 40% too narrow, by our tests, and can be under half the real one."]}, "run_times": {"this_property": ["Our DFT code, r²SCAN single point with Bader charges (14 atoms, 5×5×5 k-mesh): 18 s on 4 vCPUs (Intel Xeon)."]}}